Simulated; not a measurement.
{"material": "amorphous SiO₂/largely crystalline HfO₂ with an oxide layer of 50% Dy and 50% Pa", "family": "dipole layers between amorphous silica and largely crystalline hafnia", "design": {"dopant": "Dy", "codopant": "Pa", "share": 50}, "added_cations_1e14_per_cm2": {"Dy": 3.63, "Pa": 3.63}, "method": "Learned potentials made this structure. NEP89 quenched the two films, and PET-MAD relaxed them, and then, with every mass set to 25 u, melted the middle of the stack at 5000 K, held it at 3200 K for 4.5 ps, cooled it to 1400 K in 9 ps and then to 100 K, and relaxed it. r²SCAN in our DFT code at 500 eV (PAW, Γ point, dipole correction) then relaxed it for up to 12 steps, towards 0.12 eV/Å. Atoms tagged 0 stayed where the potentials put them, and those tagged 2 moved as one body. The undoped stacks' and crystalline oxides' values were calculated beforehand in our DFT code, with the same PAW files. A threshold shift is the vacuum step of a blank, which is the same stack with a layer of HfO₂, less this stack's. The learned potential is poor for open 4f shells, so it melted Y in place of Dy, and only the DFT relaxation tells the two apart. There Dy is trivalent, with its 4f electrons held in the core, so their levels are left out of the gap.", "check_against_measurements": "This method missed its check: for six elements, differences between mean shifts were 0.32 V off, where 0.25 was allowed and predicting no change gives 0.44. That supports a large change's direction, and not its size. The other quantities are unchecked. Measured with Dy alone, in other stacks: about −0.25 V from a 1 nm cap, of which an unknown share reached the interface (Van Elshocht et al., Journal of Vacuum Science and Technology B 27, 209, 2009). No measured shift was compared for Pa.", "limits": "There is no silicon channel, gate metal or fixed charge, and the layer was put at the interface by hand. The potentials have no explicit long-range electrostatics. PET-MAD's energies favour large dipoles more than r²SCAN's do, so it probably exaggerates differences between layers. The slab's free faces can set its gap. The melt's height is fixed by an assumed volume for each oxide, which the added thickness mostly repeats.", "note": "This is one small glass. Its step scatters from glass to glass by 0.6 to 1.2 V, depending on the layer, so only the mean of many is a prediction. A state's shares are as our DFT code divides it among the atoms, and another division would give other shares.", "caution": "Some of these results are doubtful; see the notes after them.", "zero_of_the_shifts": "The blank only adds HfO₂ to HfO₂, which should shift nothing, yet its vacuum step lies 0.26 ± 0.05 V from that of the stack with no layer, for an unknown cause. So the zero of these shifts is unsure by about that much, and those from the blank were mostly more negative than the measured ones. This layer's mean shift is negative from the blank and positive from the stack with no layer, so the calculation doesn't show which way it moves a threshold.", "threshold_shift_of_all_cells_V": {"mean": -0.192, "standard_error": 0.068, "cells": 128, "mean_from_the_stack_with_no_layer": 0.073}, "r2SCAN": {"vacuum_step_hafnia_less_silica_eV": -2.063, "slab_gap_eV": 2.839, "highest_filled_state_shares": {"O": 0.94, "Si": 0.04, "Hf": 0.0, "Pa": 0.0, "Dy": 0.02}, "lowest_empty_state_shares": {"O": 0.11, "Si": 0.0, "Hf": 0.01, "Pa": 0.88, "Dy": 0.0}, "threshold_shift_V": 1.009, "largest_force_left_eV_per_angstrom": 0.597, "dopants": {"Dy": {"effective_coordination_number": 4.79, "oxygen_bond_angstrom": 2.24, "share_of_its_oxygens_on_Si": 0.5, "share_of_its_oxygens_on_Hf": 0.45}, "Pa": {"effective_coordination_number": 5.24, "oxygen_bond_angstrom": 2.161, "share_of_its_oxygens_on_Si": 0.24, "share_of_its_oxygens_on_Hf": 0.71}}, "Si_O_Si_bridges": 43, "oxygens_on_one_Si": 11, "O_O_bonds": 0}, "structure_from_the_learned_potentials": {"cell_angstrom": [10.5, 10.5, 30.0], "elements": "O Si O O O Si Si Si Si O O Si O O Si O O Si O O O Si O O O O O Si Si Si O O O O O Si O Si O Si O O O Si Si O O O Si Si O O Si O Si O O O O O O Si O O Si O O O O O O Si Hf O O Hf O Hf O Hf O O Hf O Hf O O O O O Hf Hf Hf O O Hf O O O Hf O Hf O Hf O O O O Hf Hf Hf Hf O Hf O O O Hf O O O O O Hf O Hf O O O O Hf O O O O Hf O O O O O Hf O O O O O Pa O Pa Pa O O O O O Dy O O O Dy Pa O Dy O O Dy O", "tags": "000101101000011110101101111000110100010111000001100111101000011001010111222211211122221111112221221122221111221112222112212122111112211121222211111111111111111111111111", "positions_angstrom": [[9.705, 2.914, 5.523], [5.353, 4.503, 6.934], [2.316, 9.972, 6.047], [6.415, 3.44, 10.757], [0.91, 6.389, 7.863], [0.161, 4.656, 10.615], [5.288, 10.108, 11.809], [0.956, 6.766, 6.264], [2.16, 5.422, 14.923], [6.154, 0.969, 8.129], [7.594, 1.298, 5.961], [10.492, 2.656, 8.673], [0.578, 3.699, 7.578], [7.592, 7.682, 10.887], [5.401, 2.334, 11.338], [1.82, 7.422, 10.139], [1.403, 9.968, 10.686], [9.18, 1.547, 6.299], [5.276, 9.873, 10.174], [6.654, 5.392, 6.554], [9.756, 10.041, 12.952], [1.065, 8.437, 11.077], [1.204, 1.643, 9.051], [1.696, 8.061, 12.549], [6.14, 6.339, 13.172], [6.31, 0.982, 11.824], [3.633, 8.318, 14.442], [7.882, 5.614, 7.56], [3.874, 9.891, 6.584], [2.011, 6.292, 9.049], [9.572, 5.824, 10.277], [5.917, 5.988, 10.565], [5.508, 2.968, 6.416], [7.13, 4.106, 14.425], [10.183, 0.298, 5.95], [0.75, 9.684, 6.513], [4.953, 0.424, 5.881], [8.752, 7.166, 9.882], [9.308, 1.839, 7.898], [0.433, 3.419, 13.528], [9.548, 0.321, 9.977], [4.466, 2.889, 12.511], [0.666, 5.363, 5.441], [6.073, 1.426, 6.563], [3.725, 6.947, 6.746], [9.153, 5.271, 6.715], [5.13, 4.514, 8.555], [1.611, 4.946, 9.893], [10.424, 0.423, 14.103], [10.303, 4.247, 6.256], [4.221, 5.457, 6.289], [9.968, 3.345, 10.007], [0.562, 0.165, 9.46], [3.115, 5.966, 13.676], [6.287, 4.667, 9.711], [3.804, 10.355, 8.148], [9.473, 9.034, 16.658], [2.442, 7.147, 5.81], [4.506, 8.368, 6.509], [0.769, 9.697, 8.146], [0.193, 8.203, 6.047], [5.947, 7.193, 11.769], [6.24, 8.887, 12.305], [7.91, 7.113, 8.21], [4.909, 0.551, 9.098], [0.78, 1.779, 13.418], [7.689, 4.542, 8.781], [4.506, 1.806, 10.048], [3.37, 6.848, 8.343], [4.354, 2.721, 15.248], [9.929, 8.25, 10.557], [3.203, 7.564, 13.091], [0.927, 6.615, 24.121], [0.919, 2.612, 22.552], [0.927, 5.138, 22.737], [4.425, 1.361, 24.133], [8.038, 6.598, 18.565], [7.884, 10.4, 16.279], [2.677, 5.464, 24.553], [0.808, 2.614, 20.4], [4.264, 7.505, 11.85], [2.645, 8.987, 20.754], [6.174, 4.024, 23.027], [6.177, 0.212, 24.559], [0.923, 1.358, 24.132], [7.923, 10.391, 22.738], [2.71, 8.728, 17.062], [0.813, 9.115, 18.71], [9.38, 4.777, 16.86], [4.38, 6.236, 18.678], [4.548, 2.583, 20.412], [2.75, 10.169, 18.707], [7.925, 6.614, 24.123], [4.422, 7.861, 22.545], [0.925, 10.393, 22.731], [5.038, 2.039, 16.931], [2.674, 2.654, 24.507], [7.92, 2.614, 22.547], [4.12, 0.719, 19.887], [9.755, 10.462, 19.144], [6.178, 7.904, 24.5], [7.924, 1.362, 24.131], [4.426, 10.389, 22.744], [2.675, 4.022, 23.031], [1.244, 0.982, 19.343], [6.157, 9.007, 20.975], [2.696, 3.441, 20.791], [9.242, 0.969, 15.076], [6.175, 9.276, 23.028], [9.674, 9.278, 23.017], [5.986, 10.207, 19.367], [9.715, 5.24, 18.877], [0.779, 6.522, 18.362], [4.426, 6.608, 24.128], [2.669, 7.907, 24.498], [9.667, 2.658, 24.509], [7.921, 7.864, 22.538], [0.939, 7.695, 20.29], [6.478, 1.527, 19.985], [9.676, 5.469, 24.551], [4.424, 5.138, 22.738], [6.146, 3.843, 20.903], [9.675, 7.909, 24.488], [4.287, 7.52, 20.393], [4.422, 2.61, 22.548], [2.674, 9.275, 23.023], [0.737, 3.826, 18.813], [4.438, 3.35, 18.545], [9.693, 3.932, 20.879], [6.214, 6.591, 20.366], [7.977, 7.758, 20.357], [9.676, 0.214, 24.549], [6.175, 5.462, 24.551], [9.731, 9.092, 20.855], [4.524, 8.845, 18.842], [7.964, 2.752, 20.468], [2.67, 0.212, 24.552], [9.617, 3.586, 14.354], [7.924, 5.141, 22.735], [0.927, 7.863, 22.534], [6.172, 2.655, 24.502], [9.673, 4.026, 23.032], [3.066, 5.216, 16.24], [6.004, 0.135, 17.406], [3.99, 0.031, 12.615], [6.75, 9.231, 15.29], [0.96, 6.467, 15.18], [0.849, 8.334, 16.324], [6.217, 3.957, 16.824], [6.25, 5.379, 18.442], [8.412, 3.192, 16.085], [1.748, 3.909, 14.369], [5.743, 6.479, 16.259], [8.893, 1.15, 17.798], [9.503, 1.404, 20.527], [7.892, 9.386, 19.062], [8.341, 9.877, 11.432], [9.698, 6.577, 20.483], [3.432, 0.848, 17.242], [0.415, 4.304, 12.168], [2.556, 5.051, 18.445], [5.442, 5.02, 14.71], [6.91, 1.744, 15.84], [3.196, 1.665, 13.748], [2.548, 6.43, 20.396], [7.989, 3.921, 18.845], [4.933, 8.569, 16.143], [1.061, 10.134, 14.963]]}, "structure_after_r2SCAN": {"cell_angstrom": [10.5, 10.5, 30.0], "elements": "O Si O O O Si Si Si Si O O Si O O Si O O Si O O O Si O O O O O Si Si Si O O O O O Si O Si O Si O O O Si Si O O O Si Si O O Si O Si O O O O O O Si O O Si O O O O O O Si Hf O O Hf O Hf O Hf O O Hf O Hf O O O O O Hf Hf Hf O O Hf O O O Hf O Hf O Hf O O O O Hf Hf Hf Hf O Hf O O O Hf O O O O O Hf O Hf O O O O Hf O O O O Hf O O O O O Hf O O O O O Pa O Pa Pa O O O O O Dy O O O Dy Pa O Dy O O Dy O", "tags": "000101101000011110101101111000110100010111000001100111101000011001010111222211211122221111112221221122221111221112222112212122111112211121222211111111111111111111111111", "positions_angstrom": [[9.705, 2.914, 5.523], [5.353, 4.503, 6.934], [2.316, 9.972, 6.047], [6.328, 3.505, 10.784], [0.91, 6.389, 7.863], [0.185, 4.708, 10.52], [5.265, 10.174, 11.831], [0.956, 6.766, 6.264], [2.178, 5.539, 14.641], [6.154, 0.969, 8.129], [7.594, 1.298, 5.961], [10.492, 2.656, 8.673], [0.578, 3.699, 7.578], [7.578, 7.784, 10.798], [5.28, 2.387, 11.285], [1.771, 7.4, 10.139], [1.412, 9.992, 10.662], [9.18, 1.547, 6.299], [5.24, 9.906, 10.202], [6.654, 5.392, 6.554], [9.604, 10.299, 12.993], [1.055, 8.469, 11.035], [1.204, 1.643, 9.051], [1.751, 8.141, 12.487], [6.156, 6.462, 12.977], [6.222, 1.073, 11.816], [3.899, 8.075, 14.206], [7.882, 5.614, 7.56], [3.874, 9.891, 6.584], [2.011, 6.292, 9.049], [9.587, 5.873, 10.206], [5.979, 6.07, 10.431], [5.508, 2.968, 6.416], [7.107, 4.286, 14.135], [10.183, 0.298, 5.95], [0.75, 9.684, 6.513], [4.953, 0.424, 5.881], [8.752, 7.212, 9.829], [9.308, 1.839, 7.898], [0.461, 3.522, 13.345], [9.555, 0.346, 9.958], [4.228, 2.872, 12.372], [0.666, 5.363, 5.441], [6.073, 1.426, 6.563], [3.725, 6.947, 6.746], [9.153, 5.271, 6.715], [5.13, 4.514, 8.555], [1.647, 4.914, 9.811], [10.456, 0.638, 14.043], [10.303, 4.247, 6.256], [4.221, 5.457, 6.289], [9.98, 3.364, 10.011], [0.564, 0.179, 9.439], [3.059, 5.91, 13.287], [6.288, 4.685, 9.689], [3.804, 10.355, 8.148], [9.665, 9.534, 16.644], [2.442, 7.147, 5.81], [4.506, 8.368, 6.509], [0.769, 9.697, 8.146], [0.193, 8.203, 6.047], [5.985, 7.315, 11.578], [6.25, 8.966, 12.274], [7.91, 7.113, 8.21], [4.909, 0.551, 9.098], [0.847, 1.894, 13.275], [7.689, 4.542, 8.781], [4.465, 1.834, 9.967], [3.37, 6.848, 8.343], [4.449, 3.072, 14.905], [9.91, 8.298, 10.577], [3.266, 7.539, 12.84], [1.039, 6.802, 23.574], [1.03, 2.8, 22.006], [1.039, 5.325, 22.19], [4.537, 1.548, 23.587], [8.118, 6.717, 18.151], [7.914, 10.624, 16.148], [2.788, 5.651, 24.006], [0.93, 2.78, 19.874], [4.289, 7.588, 11.58], [2.788, 9.19, 20.283], [6.286, 4.211, 22.48], [6.289, 0.399, 24.013], [1.035, 1.544, 23.586], [8.035, 10.578, 22.192], [2.788, 8.918, 16.567], [1.038, 9.277, 18.293], [9.505, 4.996, 16.374], [4.486, 6.452, 18.277], [4.67, 2.79, 19.932], [2.87, 10.426, 18.052], [8.037, 6.8, 23.577], [4.533, 8.048, 21.999], [1.037, 10.58, 22.185], [5.147, 2.281, 16.51], [2.786, 2.841, 23.961], [8.032, 2.801, 22.001], [4.203, 1.018, 19.17], [9.913, 10.585, 18.724], [6.289, 8.091, 23.954], [8.036, 1.549, 23.585], [4.538, 10.576, 22.198], [2.787, 4.209, 22.485], [1.315, 1.193, 18.687], [6.208, 9.141, 20.455], [2.796, 3.656, 20.265], [9.463, 1.283, 15.168], [6.286, 9.463, 22.482], [9.786, 9.465, 22.471], [6.068, 10.453, 18.972], [9.799, 5.391, 18.411], [0.894, 6.728, 17.883], [4.537, 6.796, 23.582], [2.78, 8.094, 23.952], [9.779, 2.845, 23.963], [8.033, 8.051, 21.992], [1.079, 7.853, 19.827], [6.469, 1.617, 19.934], [9.788, 5.656, 24.004], [4.536, 5.324, 22.191], [6.256, 4.064, 20.257], [9.787, 8.096, 23.942], [4.397, 7.754, 19.892], [4.533, 2.797, 22.001], [2.785, 9.462, 22.477], [0.85, 4.01, 18.309], [4.505, 3.618, 18.085], [9.77, 4.045, 20.312], [6.319, 6.769, 19.946], [8.062, 7.914, 19.837], [9.788, 0.401, 24.002], [6.287, 5.649, 24.005], [9.831, 9.269, 20.301], [4.621, 9.084, 18.335], [8.142, 2.701, 19.788], [2.782, 0.399, 24.005], [9.494, 3.604, 13.885], [8.036, 5.328, 22.189], [1.039, 8.05, 21.988], [6.284, 2.842, 23.956], [9.785, 4.213, 22.486], [3.191, 5.435, 15.892], [6.002, 0.397, 17.039], [4.002, 0.012, 12.725], [7.003, 9.275, 15.208], [1.048, 6.659, 14.901], [0.875, 8.458, 16.079], [6.319, 4.111, 16.475], [6.322, 5.473, 18.163], [8.421, 3.444, 15.686], [1.624, 4.01, 14.38], [5.881, 6.574, 16.047], [8.573, 1.49, 17.916], [9.75, 1.504, 20.153], [7.912, 9.544, 18.569], [8.296, 9.968, 11.389], [9.828, 6.756, 20.007], [3.48, 1.066, 16.461], [0.578, 4.476, 12.062], [2.7, 5.21, 18.082], [5.411, 5.199, 14.469], [6.988, 1.888, 15.457], [3.166, 1.649, 13.813], [2.649, 6.611, 19.954], [8.128, 4.088, 18.325], [5.075, 8.626, 15.882], [1.124, 10.261, 14.767]]}, "notes_on_the_results": {"known_limit": "Where our DFT code holds a lanthanide's 4f shell in the core, it uses pslibrary's PAW files with an added f projector. That projector was set by agreement with VASP, so a repeat in VASP isn't wholly independent. "}, "run_times": ["melt and quench of 2 cells with the learned potential PET-MAD, 64 runs (168 atoms): 2,068 to 5,717 s each on 4 vCPUs (AMD EPYC, Intel Xeon).", "r²SCAN relaxation in our DFT code, 128 runs (168 atoms): 324 to 1,745 s each on 16 vCPUs (AMD EPYC, Intel Xeon).", "HSE06 single point in our DFT code, 4 runs (168 atoms): 558 to 1,203 s each on 16 vCPUs (AMD EPYC, Intel Xeon)."]}